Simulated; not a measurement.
{"formula": "K3InBr6", "space_group": "P2_1/c", "property": "Bader charges", "method": {"name": "r²SCAN+rVV10, with Bader's analysis of the density", "program": "our DFT code", "known_error": "In our tests on over 100 crystals, our DFT code's and VASP's mean charges of an element differed by 0.01 e in the median, and by about 0.3 e at most, in perchlorates, where our DFT code's match a calculation with all the electrons."}, "notes": ["A Bader charge is not an oxidation state: in a salt it's usually smaller, and in an alloy it also counts how the atoms share the space.", "Our own script averages the atoms' charges, and gives any maximum of the density on a bond between two like atoms of a non-metal or metalloid to those atoms.", "The remaining notes are on the crystal's structure and ground state.", "The gap of a halide in r²SCAN+rVV10 is typically 25 to 35% too narrow, by our tests."], "caution": "The crystal's structure or ground state is in some doubt; see the notes after the results.", "structure": {"cell": {"a": 7.442, "b": 8.208, "c": 13.111, "beta": 123.54}, "sites": [["K", "2a", 0, 0, 0], ["K", "4e", 0.213, 0.0938, 0.7515], ["In", "2d", 0.5, 0, 0.5], ["Br", "4e", 0.1446, 0.1648, 0.4437], ["Br", "4e", 0.2792, 0.7153, 0.4333], ["Br", "4e", 0.4015, 0.0431, 0.272]], "relaxed_in": "r²SCAN+rVV10", "starting_structure": "a calculated one from the Alexandria database"}, "values": {"mean_charges_e": {"K": 0.85, "In": 1.56, "Br": -0.68}, "mean_basin_volumes_Å3": {"K": 21.9, "In": 15.1, "Br": 42.0}}, "ground_state": {"method": "r²SCAN+rVV10", "program": "our DFT code", "energy_above_hull_meV_per_atom": 0, "magnetic_order": "none"}, "notes_on_the_results": {"notes": ["The remaining notes are on the crystal's structure and ground state.", "Learned potentials relaxed some other structures of this formula and put them higher, and DFT didn't calculate them, so one may still be lower."]}, "run_times": {"this_property": ["Our DFT code, r²SCAN+rVV10 single point with Bader charges (20 atoms, 60 k-points): 17 s on 16 vCPUs (Intel Xeon)."]}}